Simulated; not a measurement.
{"material": "amorphous SiO₂/largely crystalline HfO₂ with an oxide layer of 75% Tl and 25% Al", "family": "dipole layers between amorphous silica and largely crystalline hafnia", "design": {"dopant": "Al", "codopant": "Tl", "share": 75}, "added_cations_1e14_per_cm2": {"Al": 1.81, "Tl": 5.44}, "method": "Learned potentials made this structure. NEP89 quenched the two films, and PET-MAD relaxed them, and then, with every mass set to 25 u, melted the middle of the stack at 5000 K, held it at 3200 K for 4.5 ps, cooled it to 1400 K in 9 ps and then to 100 K, and relaxed it. r²SCAN at 500 eV (PAW, Γ point, dipole correction) then relaxed it for up to 12 steps, towards 0.12 eV/Å. Atoms tagged 0 stayed where the potentials put them, and those tagged 2 moved as one body. The undoped stacks' and crystalline oxides' values were calculated beforehand in the DFT code, with the same PAW files. A threshold shift is the vacuum step of a blank, which is the same stack with a layer of HfO₂, less this stack's.", "check_against_measurements": "This method missed its check: for six elements, differences between mean shifts were 0.32 V off, where 0.25 was allowed and predicting no change gives 0.44. That supports a large change's direction, and not its size. The other quantities are unchecked. Measured with Al alone, in other stacks: +40 mV for each 10¹⁴/cm² (Suarez-Segovia et al., IEEE Electron Device Letters), and +0.12 V for 0.56 nm of its oxide (Zheng et al., IEEE Transactions on Electron Devices, 2022). No measured shift was compared for Tl.", "limits": "There is no silicon channel, gate metal or fixed charge, and the layer was put at the interface by hand. The potentials have no explicit long-range electrostatics. PET-MAD's energies favour large dipoles more than r²SCAN's do, so it probably exaggerates differences between layers. The slab's free faces can set its gap. The melt's height is fixed by an assumed volume for each oxide, which the added thickness mostly repeats.", "note": "This is one small glass. Its step scatters from glass to glass by 0.6 to 1.2 V, depending on the layer, so only the mean of many is a prediction. A state's shares are as the DFT code divides it among the atoms, and another division would give other shares.", "zero_of_the_shifts": "The blank only adds HfO₂ to HfO₂, which should shift nothing, yet its vacuum step lies 0.26 ± 0.05 V from that of the stack with no layer, for an unknown cause. So the zero of these shifts is unsure by about that much, and those from the blank were mostly more negative than the measured ones.", "threshold_shift_of_all_cells_V": {"mean": -1.077, "standard_error": 0.091, "cells": 123, "mean_from_the_stack_with_no_layer": -0.815}, "r2SCAN": {"vacuum_step_hafnia_less_silica_eV": -0.712, "slab_gap_eV": 3.43, "highest_filled_state_shares": {"O": 0.84, "Si": 0.0, "Hf": 0.03, "Al": 0.01, "Tl": 0.12}, "lowest_empty_state_shares": {"O": 0.38, "Si": 0.01, "Hf": 0.07, "Al": 0.0, "Tl": 0.54}, "threshold_shift_V": -0.847, "largest_force_left_eV_per_angstrom": 0.433, "dopants": {"Al": {"effective_coordination_number": 3.96, "oxygen_bond_angstrom": 1.771, "share_of_its_oxygens_on_Si": 0.12, "share_of_its_oxygens_on_Hf": 0.88}, "Tl": {"effective_coordination_number": 3.55, "oxygen_bond_angstrom": 2.616, "share_of_its_oxygens_on_Si": 0.37, "share_of_its_oxygens_on_Hf": 0.79}}, "Si_O_Si_bridges": 45, "oxygens_on_one_Si": 6, "O_O_bonds": 0}, "structure_from_the_learned_potentials": {"cell_angstrom": [10.5, 10.5, 29.0], "elements": "O O Si O O O O Si Si O O Si O O O Si O O Si Si Si O O Si O O O Si O O Si Si O O O O O Si Si O O O Si Si O O Si O O Si O O O O O O O O O Si O Si Si O O O O Si Si O O Si O Hf O Hf O Hf Hf O O Hf Hf O O O O Hf O O O O O O O Hf O Hf O Hf O Hf O O Hf O O Hf O O O Hf O Hf O O O O O Hf O O O Hf O O O O Hf Hf O Hf Hf Hf O O O Hf O O O O O Hf Al O Tl O Tl O Tl Tl Al O O Tl Tl O", "tags": "01110100010100111001001000001100110001001010111011101010000110101111011111221112112122221122211211111212211122222222111112111212122112122221122211111111111111", "positions_angstrom": [[2.293, 9.936, 7.257], [7.974, 0.441, 9.779], [4.909, 7.399, 12.264], [5.111, 1.954, 12.744], [10.026, 10.475, 7.462], [9.49, 8.858, 10.939], [7.614, 9.796, 6.153], [3.198, 8.731, 6.662], [0.568, 2.601, 8.73], [3.048, 0.684, 11.866], [9.346, 1.275, 5.365], [2.916, 9.692, 12.563], [1.461, 1.271, 8.738], [9.196, 4.045, 5.496], [6.477, 4.133, 12.928], [6.673, 6.138, 9.864], [5.985, 7.499, 13.452], [6.15, 9.936, 8.309], [1.002, 10.329, 8.156], [7.627, 3.882, 11.797], [3.392, 6.002, 7.539], [3.493, 7.612, 7.815], [9.062, 4.221, 12.411], [0.441, 7.893, 5.862], [5.853, 1.203, 6.347], [0.282, 7.858, 7.504], [1.754, 5.787, 7.605], [6.083, 5.442, 6.804], [8.026, 7.01, 10.013], [5.386, 0.458, 10.673], [0.398, 6.431, 8.314], [9.341, 2.633, 6.286], [7.095, 4.664, 10.456], [3.887, 2.686, 10.367], [2.081, 8.043, 5.59], [0.166, 2.857, 7.188], [4.703, 9.292, 6.181], [3.11, 3.994, 9.776], [6.062, 10.117, 6.692], [10.09, 9.16, 5.281], [5.637, 2.946, 15.191], [6.029, 2.026, 8.808], [5.291, 3.3, 13.655], [9.2, 10.286, 6.057], [0.995, 9.515, 9.555], [1.568, 3.698, 9.366], [0.309, 9.75, 10.99], [9.614, 5.577, 7.718], [10.146, 0.737, 11.318], [4.362, 1.495, 11.373], [9.706, 2.556, 9.606], [6.267, 6.156, 8.247], [3.649, 6.541, 12.931], [4.55, 5.86, 6.337], [3.028, 9.695, 14.155], [10.116, 6.56, 5.35], [7.469, 5.895, 6.031], [5.995, 3.833, 6.808], [8.076, 2.392, 7.265], [6.394, 0.566, 9.431], [1.36, 9.32, 12.142], [9.087, 5.544, 6.142], [8.905, 1.513, 10.54], [3.85, 4.76, 8.508], [1.44, 5.002, 13.208], [3.019, 4.987, 11.04], [5.521, 6.768, 10.866], [2.942, 5.117, 12.642], [6.465, 2.39, 7.29], [7.822, 2.293, 11.453], [0.168, 6.636, 9.891], [9.415, 7.258, 10.789], [2.784, 4.548, 20.018], [8.185, 0.625, 19.614], [4.641, 0.537, 21.71], [8.133, 1.799, 23.288], [1.138, 9.942, 18.111], [1.033, 5.887, 19.575], [4.748, 6.156, 19.602], [6.379, 2.95, 23.717], [8.257, 6.229, 14.852], [5.881, 4.055, 16.929], [9.879, 4.384, 22.186], [0.521, 4.931, 17.803], [4.641, 5.787, 21.704], [9.886, 0.508, 23.663], [1.13, 0.542, 21.705], [4.635, 7.046, 23.286], [4.721, 2.488, 17.957], [4.526, 7.576, 18.082], [9.889, 8.2, 23.716], [8.137, 8.515, 21.902], [4.638, 8.514, 21.897], [4.695, 10.053, 17.943], [0.239, 6.595, 15.317], [4.634, 1.799, 23.289], [6.676, 1.797, 19.32], [9.51, 5.502, 16.597], [9.879, 1.68, 19.066], [9.976, 8.516, 18.562], [8.235, 9.711, 18.114], [1.131, 1.8, 23.287], [9.887, 7.145, 19.986], [1.13, 3.266, 21.896], [1.132, 7.05, 23.282], [2.922, 9.921, 20.077], [9.932, 4.0, 15.227], [9.967, 5.479, 13.696], [6.39, 0.509, 23.66], [4.633, 3.261, 21.894], [2.883, 5.757, 23.648], [9.886, 9.636, 22.189], [8.129, 5.792, 21.705], [2.882, 4.38, 22.183], [8.131, 3.265, 21.898], [1.125, 5.79, 21.702], [4.344, 4.882, 18.072], [1.197, 7.457, 18.134], [6.346, 9.867, 20.003], [2.855, 8.603, 18.591], [7.8, 4.519, 17.565], [2.883, 8.197, 23.714], [2.766, 1.919, 19.38], [4.864, 0.885, 19.412], [9.826, 4.636, 20.099], [6.384, 5.757, 23.662], [9.574, 6.819, 12.31], [6.383, 8.199, 23.719], [6.316, 8.67, 18.066], [6.389, 9.632, 22.191], [8.141, 0.542, 21.707], [1.094, 0.782, 19.598], [8.15, 5.716, 19.553], [6.382, 4.384, 22.188], [6.604, 7.158, 19.4], [9.881, 2.951, 23.716], [2.883, 0.508, 23.656], [8.135, 7.047, 23.29], [2.882, 2.948, 23.714], [6.369, 4.749, 20.064], [9.95, 9.842, 20.131], [1.136, 8.516, 21.892], [9.88, 5.758, 23.658], [2.886, 9.632, 22.189], [3.504, 3.443, 18.833], [6.601, 8.244, 16.138], [9.048, 2.035, 16.616], [8.781, 7.0, 17.765], [5.274, 10.483, 15.112], [4.103, 8.777, 11.9], [0.694, 2.232, 13.356], [2.075, 4.312, 15.984], [6.574, 6.846, 15.014], [3.828, 4.018, 13.465], [5.636, 5.586, 15.775], [2.767, 7.577, 15.337], [9.211, 8.623, 14.832], [2.886, 7.108, 19.939]]}, "structure_after_r2SCAN": {"cell_angstrom": [10.5, 10.5, 29.0], "elements": "O O Si O O O O Si Si O O Si O O O Si O O Si Si Si O O Si O O O Si O O Si Si O O O O O Si Si O O O Si Si O O Si O O Si O O O O O O O O O Si O Si Si O O O O Si Si O O Si O Hf O Hf O Hf Hf O O Hf Hf O O O O Hf O O O O O O O Hf O Hf O Hf O Hf O O Hf O O Hf O O O Hf O Hf O O O O O Hf O O O Hf O O O O Hf Hf O Hf Hf Hf O O O Hf O O O O O Hf Al O Tl O Tl O Tl Tl Al O O Tl Tl O", "tags": "01110100010100111001001000001100110001001010111011101010000110101111011111221112112122221122211211111212211122222222111112111212122112122221122211111111111111", "positions_angstrom": [[2.293, 9.936, 7.257], [7.967, 0.489, 9.789], [4.764, 7.345, 12.108], [4.92, 2.057, 12.664], [10.026, 10.475, 7.462], [9.391, 8.827, 10.73], [7.614, 9.796, 6.153], [3.198, 8.731, 6.662], [0.568, 2.601, 8.73], [2.956, 0.625, 11.68], [9.346, 1.275, 5.365], [2.822, 9.64, 12.385], [1.461, 1.271, 8.738], [9.196, 4.045, 5.496], [6.412, 4.118, 12.894], [6.585, 6.039, 9.85], [5.861, 7.61, 13.247], [6.15, 9.936, 8.309], [1.002, 10.329, 8.156], [7.479, 3.886, 11.694], [3.392, 6.002, 7.539], [3.493, 7.612, 7.815], [8.869, 4.548, 12.068], [0.441, 7.893, 5.862], [5.853, 1.203, 6.347], [0.282, 7.858, 7.504], [1.754, 5.787, 7.605], [6.083, 5.442, 6.804], [7.984, 6.798, 10.155], [5.408, 0.46, 10.702], [0.398, 6.431, 8.314], [9.341, 2.633, 6.286], [6.808, 4.498, 10.335], [3.835, 2.562, 10.165], [2.081, 8.043, 5.59], [0.166, 2.857, 7.188], [4.703, 9.292, 6.181], [3.101, 3.933, 9.72], [6.062, 10.117, 6.692], [10.09, 9.16, 5.281], [5.656, 2.956, 15.186], [6.029, 2.026, 8.808], [5.219, 3.339, 13.676], [9.2, 10.286, 6.057], [1.011, 9.502, 9.538], [1.546, 3.728, 9.324], [0.214, 9.71, 10.919], [9.614, 5.577, 7.718], [10.118, 0.68, 11.338], [4.277, 1.48, 11.28], [9.716, 2.536, 9.62], [6.267, 6.156, 8.247], [3.533, 6.498, 12.791], [4.55, 5.86, 6.337], [2.975, 9.829, 13.973], [10.116, 6.56, 5.35], [7.469, 5.895, 6.031], [5.995, 3.833, 6.808], [8.076, 2.392, 7.265], [6.393, 0.572, 9.436], [1.244, 9.245, 12.09], [9.087, 5.544, 6.142], [8.92, 1.521, 10.588], [3.85, 4.76, 8.508], [1.385, 4.793, 13.077], [3.105, 4.817, 11.048], [5.396, 6.712, 10.745], [2.899, 5.014, 12.626], [6.465, 2.39, 7.29], [7.862, 2.297, 11.537], [0.166, 6.605, 9.886], [9.408, 7.206, 10.785], [2.502, 5.479, 19.526], [7.805, 1.392, 18.941], [4.257, 1.4, 21.145], [7.749, 2.662, 22.724], [0.764, 10.677, 17.538], [0.697, 6.698, 19.028], [4.312, 6.857, 19.032], [5.995, 3.813, 23.152], [8.165, 6.47, 14.632], [5.691, 4.306, 16.912], [9.495, 5.248, 21.621], [0.561, 5.479, 17.382], [4.256, 6.65, 21.139], [9.502, 1.371, 23.098], [0.746, 1.405, 21.14], [4.251, 7.909, 22.721], [4.12, 3.114, 17.692], [4.094, 8.233, 17.495], [9.505, 9.063, 23.151], [7.752, 9.378, 21.337], [4.254, 9.377, 21.332], [4.275, 10.694, 17.378], [0.157, 6.647, 14.948], [4.25, 2.662, 22.724], [6.435, 2.51, 18.073], [9.276, 5.82, 16.303], [9.43, 2.399, 18.279], [9.619, 9.223, 17.983], [7.816, 10.329, 17.543], [0.747, 2.662, 22.722], [9.589, 8.021, 19.494], [0.746, 4.129, 21.331], [0.748, 7.913, 22.717], [2.623, 10.84, 19.448], [9.559, 4.132, 15.09], [10.029, 5.361, 13.474], [6.006, 1.372, 23.095], [4.249, 4.124, 21.329], [2.498, 6.62, 23.083], [9.502, 10.5, 21.624], [7.745, 6.655, 21.14], [2.498, 5.243, 21.618], [7.746, 4.128, 21.333], [0.741, 6.653, 21.137], [4.005, 5.491, 17.564], [0.854, 8.192, 17.515], [5.971, 10.78, 19.442], [2.486, 9.389, 18.03], [7.573, 5.145, 17.362], [2.499, 9.06, 23.149], [1.928, 2.92, 18.801], [4.398, 1.493, 18.855], [9.487, 5.49, 19.527], [6.0, 6.62, 23.097], [9.748, 6.98, 12.321], [5.999, 9.062, 23.154], [5.908, 9.321, 17.518], [6.005, 10.495, 21.626], [7.757, 1.404, 21.142], [0.565, 1.564, 19.002], [7.776, 6.481, 19.0], [5.998, 5.247, 21.623], [6.196, 7.932, 18.902], [9.497, 3.814, 23.151], [2.499, 1.371, 23.091], [7.751, 7.91, 22.725], [2.498, 3.812, 23.149], [5.959, 5.469, 19.472], [9.504, 10.649, 19.537], [0.751, 9.38, 21.327], [9.496, 6.621, 23.093], [2.502, 10.496, 21.624], [2.912, 4.263, 18.309], [6.306, 8.454, 15.82], [8.13, 1.961, 15.405], [8.624, 7.527, 17.279], [5.637, 10.135, 14.091], [3.955, 8.709, 11.7], [1.186, 0.878, 14.32], [1.215, 3.619, 16.007], [6.473, 6.968, 14.813], [3.769, 4.065, 13.614], [5.572, 5.647, 15.457], [2.743, 7.036, 15.357], [9.489, 8.59, 14.233], [2.507, 8.004, 19.411]]}, "run_times": ["melt and quench of 2 cells with the learned potential PET-MAD, 64 runs (158 atoms): 2,006 to 5,754 s each on 4 vCPUs (AMD EPYC, Intel Xeon).", "r²SCAN relaxation, 123 runs (158 atoms): 98 to 1,261 s each on 16 vCPUs (AMD EPYC, Intel Xeon).", "HSE06 single point, 4 runs (158 atoms): 378 to 661 s each on 16 vCPUs (AMD EPYC, Intel Xeon)."]}